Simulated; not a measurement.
{"formula": "Cu2PSe4", "space_group": "I-42m", "property": "electron–phonon coupling and superconductivity", "method": {"name": "Harmonic phonons and their coupling to the electrons by linear response in r²SCAN, without spin–orbit coupling, and then the isotropic Eliashberg equations, with an assumed μ* of 0.13, the conventional value (arXiv:cond-mat/9604124), which we take at the phonons' root mean square energy", "program": "dft", "known_error": "In our tests on 39 superconductors it gave 0.3 to 5.5 times the measured transition temperature, and typically 1.3 times, on 20 its λ was typically 1.5 times the value inferred from experiment, and a few metals that hardly superconduct, or don't, got transitions of up to 12 K."}, "notes": ["The mesh of phonons stands for a supercell 11 Å wide. The electrons' smearing of 0.4 eV, with which the phonons were calculated, can hide a weak charge-density wave. For the sums over the Fermi surface, the phonons and their coupling were interpolated onto a much denser mesh.", "Our own script gets the gap at 0 K, which is Δ and not 2Δ, from the isotropic transition by Mitrović's fit, the coherence length from that gap, and the penetration depth from λ and the plasma energy, as means over directions for a crystal without defects."], "caution": "Some of these results are doubtful; see the notes after them.", "values": {"electron_phonon_coupling_lambda": 0.55, "lambda_by_the_element_that_moves": {"Cu": 0.16, "P": 0.07, "Se": 0.32}, "three_lowest_branches_share_of_lambda_percent": 33, "most_strongly_coupled_share_of_the_zone_that_gives_half_of_lambda_percent": 45, "superconducting_temperature_K": 1.2, "superconducting_temperature_at_other_mu_star_K": {"0.10": 2.0, "0.16": 0.71}, "superconducting_temperature_anisotropic_K": 1.4, "superconducting_temperature_by_mcmillans_formula_K": 1.5, "superconducting_temperature_by_allen_and_dynes_formula_K": 1.6, "superconducting_gap_meV": 0.19, "gap_spread_percent": 23, "london_penetration_depth_nm": 100, "coherence_length_nm": 150, "sommerfeld_coefficient_with_phonon_enhancement_mJ_per_K2_per_mol_of_formula_units": 28, "states_of_both_spins_at_fermi_level_per_eV_per_atom": 1.12, "plasma_energy_eV": 2.4, "root_mean_square_fermi_speed_1e6_m_per_s": 0.21, "coupling_weighted_logarithmic_mean_phonon_energy_meV": 12, "coupling_weighted_root_mean_square_phonon_energy_meV": 20, "lambda_times_mean_square_phonon_energy_meV2": 210, "phonon_energy_below_which_half_of_lambda_lies_meV": 10, "highest_phonon_energy_meV": 50}, "structure": {"cell": {"a": 5.679, "c": 9.779}, "sites": [["Cu", "4d", 0, 0.5, 0.25], ["P", "2a", 0, 0, 0], ["Se", "8i", 0.238, 0.238, 0.1197]], "relaxed_in": "r²SCAN", "starting_structure": "a calculated one from the Open Quantum Materials Database"}, "ground_state": {"method": "r²SCAN", "program": "dft", "energy_above_hull_meV_per_atom": 0, "magnetic_order": "none"}, "notes_on_the_results": {"notes": ["The density of states is averaged over much less than 0.1 eV, and a mean over that range differs from it.", "The anisotropic transition temperature is from equations that let the gap vary over the Fermi surface, and follow the density of states away from the Fermi level. At a quarter of that temperature, the middle 90% of the states at the Fermi level have gaps of 0.20 to 0.25 meV, a spread of 23% of their mean.", "With an eighth of the points on the mesh for the Fermi surface, λ comes out within 1%, and the transition within 0.1 K. The density of states on the mesh for the Fermi surface is 3% below the converged one, so λ is probably about as much too low. The figure that is given for the states at the Fermi level is the converged one, and not the mesh's. The phonons' own mesh wasn't refined.", "The Fermi level lies on a narrow peak, where the density of states is 49% above its mean over about 0.2 eV either way. The smeared phonons don't feel that peak, and scattering would wash it out, so λ may be too high."]}, "run_times": {"this_property": ["r²SCAN single point, 2 runs (7 atoms): 9 s (75 k-points) and 23 s (600 k-points) on 4 vCPUs (Intel Xeon).", "r²SCAN relaxation (7 atoms, 245 k-points, 2 steps): 17 s on 4 vCPUs (Intel Xeon).", "r²SCAN DFPT electron–phonon coupling with its ground state, Boltzmann resistivity and Eliashberg equations (7 atoms, 6×6×6 k-mesh, 2×2×2 q-mesh, 16×16×16 fine k- and q-mesh): 19 min on 60 vCPUs (Intel Xeon).", "Together these used 19 vCPU-hours."]}}